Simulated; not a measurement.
{"formula": "EuSnSbO6", "space_group": "P312", "property": "band gap", "method": {"name": "HSE06, without phonons or spin–orbit coupling", "program": "dft", "known_error": "We have no test on trivalent europium, whose empty 4f level may set the gap, and in our tests on three chalcogenides of divalent europium, whose gaps start from 4f levels, HSE06 was 1 to 1.5 eV narrower than the measured gap."}, "notes": ["The least direct gap is taken within one spin.", "HSE06's band edges were sought on its k-mesh, at points where the ground state's bands lie at or near their edges, and where its own levels pointed to a narrower gap. So a place that symmetry doesn't fix is usually taken from those bands, and is only rough.", "Spin–orbit coupling, which is left out, splits a partly filled f shell, and may change this gap markedly.", "Coordinates of k are in the reciprocal axes of the conventional cell.", "The remaining notes are on the crystal's structure and ground state.", "r²SCAN puts Eu's filled 4f levels too high, which narrows the gap of a compound of divalent Eu or closes it, and its volume can be 5% too small. It also binds trivalent Eu too weakly, by about 0.6 eV for each Eu atom beyond its usual error, in our test against measurement.", "r²SCAN can choose the wrong magnetic order, or give one to a crystal that really has none."], "caution": "The crystal's structure or ground state is in some doubt; see the notes after the results.", "values": {"band_gap_eV": 3.3, "gap_type": "indirect", "valence_top_at": "near k = (0.25, 0, 0)", "conduction_bottom_at": "near k = (0.17, 0.17, 0.28)", "least_direct_gap_eV": 3.34, "least_direct_gap_at": "near k = (0.25, 0.25, 0.25)", "band_gap_with_spin_orbit_eV": null}, "structure": {"cell": {"a": 5.314, "c": 4.981}, "sites": [["Eu", "1a", 0, 0, 0], ["Sn", "1d", "1/3", "2/3", 0.5], ["Sb", "1f", "2/3", "1/3", 0.5], ["O", "6l", 0.3659, 0.0105, 0.2788]], "relaxed_in": "r²SCAN", "starting_structure": "a calculated one, made by putting other elements into a structure from the Materials Project or the Crystallography Open Database and relaxing it with the learned potential PET-OMat"}, "ground_state": {"method": "r²SCAN", "program": "dft", "energy_above_hull_meV_per_atom": 28, "band_gap_eV": 0.55, "band_gap_with_spin_orbit_eV": 0.55, "magnetic_order": "ferromagnetic", "kind_of_order_is_decided_in_this_method": false}, "notes_on_the_results": {"notes": ["Both edges belong to the majority spin.", "HSE06 with spin–orbit coupling isn't set up here for magnets. The change that the coupling makes in r²SCAN would leave a gap of 3.30 eV, but what it does to this partly filled shell there needn't hold in HSE06.", "The remaining notes are on the crystal's structure and ground state.", "Its Eu has a moment of about 6 μB, which marks it as trivalent, or nearly so. The real trivalent ion has no moment in its ground state, since its orbital moment, which is left out here, cancels its spin. r²SCAN also puts its one empty majority-spin 4f level at or just above the Fermi level, which closes any real gap or makes it far too narrow.", "The magnetic order is undecided, since the lowest states are too close to rank with confidence.", "A distortion to a lower symmetry strains the crystal by up to 0.6% and shifts atoms by up to 0.01 Å, which is averaged out in the structure that is given."]}, "run_times": {"this_property": ["HSE06 single point with band energies (9 atoms, 64 k-points, bands at 5 k-points, spin-polarised): 85 s on 16 vCPUs (Intel Xeon)."]}}